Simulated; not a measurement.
{"formula": "FeIF3", "space_group": "P2_1/c", "property": "magnetic ordering temperature, exchange couplings and magnons", "method": {"name": "r²SCAN+U (U = 2.5 eV on Fe) fit to collinear orders' energies, with a classical Monte Carlo", "program": "The DFT code and UppASD 6.0.2", "known_error": "On oxides and fluorides with a U it was mostly too low, and came within a quarter of the measured ordering temperature for 7 of 9 in our first test but only 1 of 11 in a second, where it gave 0.1 to 2 times the measured one, and it was far too high for a ferromagnetic iodide."}, "notes": ["The couplings are from the energies of collinear orders, with the relaxed crystal held. 14 runs were made, in cells of up to 40 atoms. The k-meshes have 12 to 24 points.", "The magnons are from linear spin-wave theory without anisotropy.", "The Curie–Weiss temperature is much rougher than an ordering temperature, and can have the wrong sign where couplings compete.", "A coupling's neighbours are the number of such pairs that an atom of its first site has, on average.", "With the same couplings, quantum spins S would have mean-field and Curie–Weiss temperatures (S + 1)/S times as large as these classical ones.", "With a U the couplings and magnons may still be too strong. Classical spins order too low, which can hide that in the temperature.", "The values leave out spin–orbit coupling.", "The remaining notes are on the crystal's structure and ground state.", "In our tests on five chlorides and bromides, the gap in r²SCAN with a U was up to 1.5 eV too narrow. We have tested no fluoride, whose gap may be several eV too narrow.", "r²SCAN+U can choose the wrong magnetic order, or give one to a crystal that really has none."], "structure": {"cell": {"a": 8.414, "b": 5.697, "c": 11.135, "beta": 126.17}, "sites": [["Fe", "4e", 0.0319, 0.0118, 0.1504], ["I", "4e", 0.4286, 0.0181, 0.0811], ["F", "4e", 0.0085, 0.7141, 0.508], ["F", "4e", 0.0117, 0.7337, 0.7591], ["F", "4e", 0.297, 0.029, 0.2611]], "relaxed_in": "r²SCAN+U (U = 2.5 eV on Fe)", "starting_structure": "a calculated one from the Alexandria database"}, "values": {"neel_temperature_K": 89, "mean_field_temperature_K": 231, "curie_weiss_temperature_K": -238, "model_keeps_the_order": true, "magnon_bandwidth_meV": 24, "fastest_magnon_speed_km_per_s": 10, "slowest_magnon_speed_km_per_s": 4.1, "mean_spins_with_what_they_induce_μB": {"Fe": 5.0}, "chief_couplings": [{"pair": "Fe–Fe", "distance_Å": 3.07, "neighbours": 1, "spins": "opposed", "J_meV": -2.7}, {"pair": "Fe–Fe", "distance_Å": 3.84, "neighbours": 2, "spins": "opposed", "J_meV": -27.2}, {"pair": "Fe–Fe", "distance_Å": 5.7, "neighbours": 2, "spins": "parallel", "J_meV": -0.21}, {"pair": "Fe–Fe", "distance_Å": 6.19, "neighbours": 2, "spins": "parallel", "J_meV": -0.11}, {"pair": "Fe–Fe", "distance_Å": 6.32, "neighbours": 2, "spins": "parallel", "J_meV": -0.12}, {"pair": "Fe–Fe", "distance_Å": 6.35, "neighbours": 1, "spins": "opposed", "J_meV": -1.8}, {"pair": "Fe–Fe", "distance_Å": 7.09, "neighbours": 1, "spins": "opposed", "J_meV": -1.7}]}, "ground_state": {"method": "r²SCAN+U", "program": "dft", "energy_above_hull_meV_per_atom": 173, "magnetic_order": "antiferromagnetic"}, "notes_on_the_results": {"notes": ["They are fitted to E = −Σ J e·e over pairs of unit vectors, so a positive J favours parallel spins. There are 7 couplings, out to 7.1 Å, which take in those of longer bonds. The fit has no separate term for one bond within that reach, at 6.59 Å, so its coupling is either missing or taken in by others. The fit misses the energies by 0.08 meV per spin, where those energies span 61 meV per spin.", "All of one atom's couplings add up to: Fe +59.7 meV. In such a sum each counts as positive where it favours this order. In the model, parallel spins lie 61 meV per spin above this order, with the structure held.", "In the model this order is stable against every small turn, so no spiral, canting or other order lies lower."]}, "run_times": {"this_property": ["r²SCAN+U single point, 3 runs (20 atoms, 24 k-points, spin-polarised): 40 to 61 s each on 4 vCPUs (Intel Xeon), summing to 2.6 min.", "r²SCAN+U single point, 11 runs (spin-polarised): from 13 s to 41 s (both of those: 40 atoms, 12 k-points) on 16 vCPUs (Intel Xeon), summing to 5.4 min.", "UppASD, classical Heisenberg Monte Carlo temperature scan with the model's ground state and spin waves (4 spins and 22 couplings per cell, supercells of some thousands of spins): 16 s on 16 vCPUs (AMD EPYC).", "Together these used 1.7 vCPU-hours."]}}